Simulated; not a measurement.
{"formula": "KYbW2O8", "space_group": "C2/c", "property": "a calculation that gave no result", "of": "the optical frequencies, with the atoms that move in each", "method": {"name": "lattice dynamics at Γ, starting from the crystal as relaxed in vdW-DF3-opt2", "program": "VASP 6.6.1", "in_general": "The harmonic frequencies at the zone centre of the primitive cell are calculated in the ground state's own method and magnetic order, for a metal or an insulator. They leave out the longitudinal shift, anharmonicity and the rest of the zone, so they can't show that a crystal is stable. Against 15 or more crystals' measurements, r²SCAN's and HSE06's highest frequency was typically 2 or 3% off, more if soft. Our DFT code gives the force constants, or VASP the forces on displaced atoms, from which our own scripts take them. The scripts impose the crystal's symmetry and the acoustic sum rule, and find the modes."}, "notes": ["Its times may leave out other runs that it had begun."], "structure": {"cell": {"a": 10.648, "b": 10.308, "c": 7.49, "beta": 130.69}, "sites": [["K", "4e", 0, 0.2029, 0.25], ["Yb", "4e", 0, 0.7719, 0.25], ["W", "8f", 0.1983, 0.4991, 0.7346], ["O", "8f", 0.0225, 0.3908, 0.9693], ["O", "8f", 0.1237, 0.0835, 0.6861], ["O", "8f", 0.1923, 0.4252, 0.4467], ["O", "8f", 0.2226, 0.1597, 0.1242]], "relaxed_in": "vdW-DF3-opt2", "starting_structure": "a calculated one from the Materials Project"}, "notes_on_the_results": {"notes": ["It was stopped before it finished."]}, "run_times": {"this_calculation": ["VASP, vdW-DF3-opt2 forces in one displaced cell for Γ phonons, unfinished (24 atoms, 294 k-points, spin-polarised): 4.0 h on 16 vCPUs (AMD EPYC)."]}}